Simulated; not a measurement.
{"formula": "CoGeO3", "space_group": "R-3", "property": "magnetic ordering temperature, exchange couplings and magnons", "method": {"name": "r²SCAN+U (U = 2.3 eV on Co) fit to collinear orders' energies, with a classical Monte Carlo", "program": "The DFT code and UppASD 6.0.2", "known_error": "On oxides and fluorides with a U it was mostly too low, and came within a quarter of the measured ordering temperature for 7 of 9 in our first test but only 1 of 11 in a second, where it gave 0.1 to 2 times the measured one, and it was far too high for a ferromagnetic iodide."}, "notes": ["The couplings are from the energies of collinear orders, with the relaxed crystal held. 14 runs were made, in cells of up to 20 atoms. The k-meshes have 49 to 98 points.", "The magnons are from linear spin-wave theory without anisotropy.", "The Curie–Weiss temperature is much rougher than an ordering temperature, and can have the wrong sign where couplings compete.", "A coupling's neighbours are the number of such pairs that an atom of its first site has, on average.", "With the same couplings, quantum spins S would have mean-field and Curie–Weiss temperatures (S + 1)/S times as large as these classical ones.", "With a U the couplings and magnons may still be too strong. Classical spins order too low, which can hide that in the temperature.", "The remaining notes are on the crystal's structure and ground state.", "In our tests on oxides, the gap in r²SCAN with a U missed measured ones by 0.5 eV on average, and was about as often too wide as too narrow.", "r²SCAN+U can choose the wrong magnetic order, or give one to a crystal that really has none."], "values": {"neel_temperature_K": 31, "mean_field_temperature_K": 44, "curie_weiss_temperature_K": 5.7, "model_keeps_the_order": true, "magnon_bandwidth_meV": 12, "fastest_magnon_speed_km_per_s": 2.1, "slowest_magnon_speed_km_per_s": 1.3, "mean_spins_with_what_they_induce_μB": {"Co": 3.0}, "chief_couplings": [{"pair": "Co–Co", "distance_Å": 2.97, "neighbours": 3, "spins": "parallel", "J_meV": 2.55}, {"pair": "Co–Co", "distance_Å": 3.84, "neighbours": 1, "spins": "opposed", "J_meV": -0.4}, {"pair": "Co–Co", "distance_Å": 4.97, "neighbours": 6, "spins": "parallel", "J_meV": -0.05}, {"pair": "Co–Co", "distance_Å": 5.45, "neighbours": 6, "spins": "opposed", "J_meV": -0.23}, {"pair": "Co–Co", "distance_Å": 5.79, "neighbours": 3, "spins": "parallel", "J_meV": -0.3}, {"pair": "Co–Co", "distance_Å": 6.13, "neighbours": 3, "spins": "opposed", "J_meV": -1.07}, {"pair": "Co–Co", "distance_Å": 7.37, "neighbours": 6, "spins": "opposed", "J_meV": 0.0}]}, "measured": ["Measured on CoGeO3 (monoclinic, C2/c): Curie-Weiss temperature -14 K.", "Measured on CoGeO3 (orthopyroxene, Pbca): Néel temperature 32 K (approximate, neutron diffraction).", "Measured on CoGeO3 (Pbca): Néel temperature 31 K.", "Measured on CoGeO3 (phase not stated): Néel temperature 41 K."], "structure": {"cell": {"a": 4.967, "c": 13.887}, "sites": [["Co", "6c", 0, 0, 0.1382], ["Ge", "6c", 0, 0, 0.3451], ["O", "18f", 0.0161, 0.3764, 0.924]], "relaxed_in": "r²SCAN+U (U = 2.3 eV on Co)", "starting_structure": "a calculated one from the Alexandria database"}, "ground_state": {"method": "r²SCAN+U", "program": "dft", "energy_above_hull_meV_per_atom": 4, "magnetic_order": "antiferromagnetic"}, "notes_on_the_results": {"notes": ["They are fitted to E = −Σ J e·e over pairs of unit vectors, so a positive J favours parallel spins. There are 7 couplings, out to 7.4 Å, which take in those of longer bonds. The fit has no separate term for 2 bonds within that reach, the shortest at 6.28 Å, so their couplings are either missing or taken in by others. The fit misses the energies by 0.00 meV per spin, where those energies span 10 meV per spin.", "All of one atom's couplings add up to: Co +11.4 meV. In such a sum each counts as positive where it favours this order. In the model, parallel spins lie 4.9 meV per spin above this order, with the structure held.", "In the model this order is stable against every small turn, so no spiral, canting or other order lies lower."]}, "run_times": {"this_property": ["r²SCAN+U single point, 6 runs (spin-polarised): from 7 s (10 atoms, 98 k-points) to 20 s (20 atoms, 49 k-points) on 4 vCPUs (AMD EPYC), summing to 68 s.", "r²SCAN+U single point, 8 runs (20 atoms, spin-polarised): from 9 s (54 k-points) to 20 s (60 k-points) on 16 vCPUs (AMD EPYC), summing to 96 s.", "UppASD, classical Heisenberg Monte Carlo temperature scan with the model's ground state and spin waves (4 spins and 56 couplings per cell, supercells of some thousands of spins): 19 s on 16 vCPUs (AMD EPYC).", "Together these used 35 vCPU-minutes."]}}